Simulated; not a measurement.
{"formula": "Na8GeAs4", "space_group": "Fd-3m", "property": "point defect", "of": {"defect": "V on Ge's site"}, "method": {"name": "DD-RSH-CAM supercell at one k-point, with the atoms held where r²SCAN left them after a search in PBEsol, and corrected for its size", "program": "VASP 6.6.1, with our DFT code for the band gap and the permittivities, and pydefect 0.10.1 for the correction", "known_error": "Only four levels of V to Ni in semiconductors were checked, which were 0.5 eV from measured ones on average and up to 1.2."}, "notes": ["Charges from +1 to −1 were calculated, in a supercell of 52 atoms whose images lie 9.7 Å apart. There, at one mean-value k-point, away from Γ, VASP relaxed twelve defect structures with PBEsol, and then, with r²SCAN, the best at each charge that the defect held. A relaxation stops, often at its first step in the second functional, once it is predicted to gain under 4 meV more in the first or 8 meV in the second, and that gain is counted. One that runs out of steps may have up to 50 meV left. The size correction (after Kumagai and Oba) uses a static permittivity of 10.3, from our DFT code's perturbation theory with r²SCAN. That functional gives this crystal a direct gap of only 0.44 eV, so the permittivity is a rough one, from a coarse k-mesh that avoids the points of high symmetry.", "Where V has a partly filled d or f shell, its levels are less sure, since its structures and spins come from semilocal functionals, and a hybrid too can misplace such a shell.", "Only the nearest neighbours are listed, so longer bonds may be left out."], "caution": "Some of these results are doubtful; see the notes after them.", "structure": {"origin_choice": 2, "cell": {"a": 13.732}, "sites": [["Na", "16c", 0, 0, 0], ["Na", "48f", 0.3986, 0.125, 0.125], ["Ge", "8a", 0.125, 0.125, 0.125], ["As", "32e", 0.2304, 0.2304, 0.2304]], "relaxed_in": "r²SCAN", "starting_structure": "a guess, made by putting other elements into another crystal's structure, and relaxing or resizing it with learned potentials"}, "values": {"host_band_gap_eV": 1.04, "stable_charges": [0], "transition_levels": []}, "ground_state": {"method": "r²SCAN", "program": "our DFT code", "energy_above_hull_meV_per_atom": 0, "magnetic_order": "none"}, "notes_on_the_results": {"notes": ["Those differ slightly, which adds to the error of any difference between the runs, and can by itself fail a check.", "VASP then ran DD-RSH-CAM on two of the defect's structures and on the perfect cell, with the atoms held. Those are the states that were stable in r²SCAN or might become so, with any other spin that lay lowest in PBEsol but that neither of the two could hold, and the hybrid hasn't tested any other charge. The valence-band top is the perfect cell's highest level, moved by r²SCAN's step from its k-point to the true top, and the gap of 1.0 eV is DD-RSH-CAM's by our DFT code. DD-RSH-CAM's share of exact exchange falls from 100% at short range to 14% at long range, which is the inverse of the crystal's electronic permittivity, and is half way between at 0.5 Å.", "The defect is neutral at every Fermi level, with no level found in the gap. No positive state was found to be stable in the gap (though the crossing (+1/0) lies only 0.08 eV inside the valence band). No negative state was found to be stable in the gap.", "Counting from the valence-band top, the study from r²SCAN's energies, in HSE06's gap of 0.7 eV, has (+1/0) shallow, about 0.021 eV from the conduction-band bottom by a hydrogen-like model.", "At a charge of 0, with one unpaired electron and 78% of the atoms' spin on one V, it has 4 As at 2.46 Å and 4 Na at 3.00 Å, where Ge had 4 As at 2.51 Å and 4 Na at 2.97 Å.", "The remaining notes are on the crystal's structure and ground state.", "In r²SCAN, a gap as narrow as this crystal's is often half the real one, or less."]}, "run_times": {"this_property": ["Our DFT code, r²SCAN DFPT permittivity and Born charges with their ground state (26 atoms, 4×4×4 k-mesh, 5×5×5 k-mesh for the density and further k-points of its own for the field's response): 2.0 min on 16 vCPUs (Intel Xeon).", "Our DFT code, RPA@r²SCAN dielectric matrix at one q-point with its ground state (26 atoms, 1 k-point, 2,701 empty bands, 100 eV screening cutoff): 2.5 min on 16 vCPUs (Intel Xeon).", "Our DFT code, DD-RSH-CAM single point (26 atoms, 3×3×3 k-mesh): 3.0 min on 16 vCPUs (Intel Xeon).", "Our DFT code, DD-RSH-CAM's screened stand-in single point with band energies (26 atoms, 3×3×3 k-mesh, bands at 1 k-point): 1.7 min on 32 vCPUs (Intel Xeon).", "Our DFT code, r²SCAN single point (26 atoms, 16 k-points): 12 s on 4 vCPUs (Intel Xeon).", "Our DFT code, HSE06 single point with band energies (26 atoms, 3×3×3 k-mesh, bands at 1 k-point): 44 s on 32 vCPUs (AMD EPYC).", "Our DFT code, r²SCAN single point with band energies (26 atoms, 3×3×3 k-mesh, bands at 4 k-points): 25 s on 4 vCPUs (Intel Xeon).", "Our DFT code, r²SCAN DFPT permittivity and Born charges with their ground state (26 atoms, 16 k-points): 5.1 min on 16 vCPUs (AMD EPYC).", "Our DFT code, r²SCAN DFPT Γ-point phonons with their ground state (26 atoms, 16 k-points): 27 min on 16 vCPUs (Intel Xeon).", "pydefect, finite-size charge corrections, 13 runs: 2 to 3 s each on 4 vCPUs (AMD EPYC), summing to 30 s.", "Its runs, timed or not, include those on the perfect crystal, and the semilocal search for the defect's structures."]}}